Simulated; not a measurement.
{"formula": "YPd12Sn3", "space_group": "P4/mmm", "property": "orbital make-up of the electronic states", "method": {"name": "r²SCAN, with Löwdin's projections of the states", "program": "our DFT code", "known_error": "In our tests on 61 crystals, our DFT code and VASP agreed within 0.05 eV on a centre and 1 point on a share nine times in ten, but another choice of orbitals often changes a share by 10 to 60% of itself, and typically moves a centre by 0.1 eV, or by 0.3 for an early metal's d and 0.7 for a metal's p."}, "notes": ["Our DFT code projects the states on free atoms' orbitals, made orthogonal by Löwdin's method, and our own script averages over energy, so counts and shares are approximate.", "A shell's centre is the mean energy of the middle 80% of its filled states, over all its element's atoms, and its marks are the means around their 10% and 90% points. Its count includes its share of the bonds, so a formally empty shell has one too.", "Energies are from the Fermi level, and states are counted down to −12 eV, or −17 for Y 4d, Sn 5s and Sn 5p. A shell may have gaps between its marks, so its centre is a mean and needn't be a level. Weight in a distant band can pull a mark far out, and the centre too.", "Densities of states are of both spins, and are converged to about 5%, except beside narrow peaks and in dips. Those at the Fermi level are averaged over about 0.1 eV, so beside a steep edge they take in its tail.", "The rest of the states lies in shells that aren't named, such as most elements' outer s, or in no orbital, as between the atoms. Most metals' empty p shells aren't projected on, so their neighbours' counts and shares take in part of that weight.", "The d shell of Y is wide enough to take in part of the neighbours' states, so its weight in the filled states and at the Fermi level can be too high.", "These states are calculated without spin–orbit coupling, which would split Sn 5p."], "values": {"filled_shells": {"Y 4d": {"electrons_per_atom": 2.0, "centre_eV": -2.78, "lower_mark_eV": -4.6, "upper_mark_eV": -0.8}, "Pd 4d": {"electrons_per_atom": 9.4, "centre_eV": -2.76, "lower_mark_eV": -4.6, "upper_mark_eV": -1.0}, "Sn 5s": {"electrons_per_atom": 1.4, "centre_eV": -7.59, "lower_mark_eV": -9.5, "upper_mark_eV": -1.0}, "Sn 5p": {"electrons_per_atom": 2.3, "centre_eV": -4.34, "lower_mark_eV": -5.8, "upper_mark_eV": -1.5}}, "states_at_the_fermi_level_per_eV_per_atom": 0.13, "mean_states_per_eV_per_atom_in_ranges_from_the_fermi_level": {"−1.5 to 0 eV": 1.01, "−0.3 to 0 eV": 0.29, "0 to 0.3 eV": 0.18, "0 to 1.5 eV": 0.31}, "shares_at_the_fermi_level_percent": {"Pd 4d": 47, "Sn 5p": 17, "Y 4d": 7, "Sn 5s": 2, "the rest": 27}, "states_at_the_fermi_level_per_eV_per_atom_of_its_element": {"Y 4d": 0.15, "Pd 4d": 0.083, "Sn 5s": 0.014, "Sn 5p": 0.12}}, "structure": {"cell": {"a": 4.036, "c": 16.019}, "sites": [["Y", "1a", 0, 0, 0], ["Pd", "1c", 0.5, 0.5, 0], ["Pd", "1d", 0.5, 0.5, 0.5], ["Pd", "2h", 0.5, 0.5, 0.2537], ["Pd", "4i", 0, 0.5, 0.131], ["Pd", "4i", 0, 0.5, 0.3764], ["Sn", "1b", 0, 0, 0.5], ["Sn", "2g", 0, 0, 0.2531]], "relaxed_in": "r²SCAN", "starting_structure": "a calculated one from the Alexandria database"}, "ground_state": {"method": "r²SCAN", "program": "our DFT code", "energy_above_hull_meV_per_atom": 2, "magnetic_order": "none"}, "notes_on_the_results": {"notes": ["Within 1.5 eV of the Fermi level the density of states, per eV and atom and averaged over about 0.1 eV, is highest (1.86) at −1.40 eV. Within 1.5 eV of the Fermi level it is lowest (0.13) at the Fermi level."]}, "run_times": {"this_property": ["Our DFT code, r²SCAN single point with density of states (16 atoms, 243 k-points, 1,024-point k-mesh for the density of states): 31 s on 16 vCPUs (AMD EPYC)."]}}